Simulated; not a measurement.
{"formula": "Ti13Nb3", "space_group": "Amm2", "property": "orbital make-up of the electronic states", "method": {"name": "r²SCAN, with Löwdin's projections of the states", "program": "our DFT code", "known_error": "In our tests on 61 crystals, our DFT code and VASP agreed within 0.05 eV on a centre and 1 point on a share nine times in ten, but another choice of orbitals often changes a share by 10 to 60% of itself, and typically moves a centre by 0.1 eV, or by 0.3 for an early metal's d and 0.7 for a metal's p."}, "notes": ["Our DFT code projects the states on free atoms' orbitals, made orthogonal by Löwdin's method, and our own script averages over energy, so counts and shares are approximate.", "A shell's centre is the mean energy of the middle 80% of its filled states, over all its element's atoms, and its marks are the means around their 10% and 90% points. Its count includes its share of the bonds, so a formally empty shell has one too.", "Energies are from the Fermi level, and states are counted down to −17 eV. A shell may have gaps between its marks, so its centre is a mean and needn't be a level. Weight in a distant band can pull a mark far out, and the centre too.", "Densities of states are of both spins, and are converged to about 5%, except beside narrow peaks and in dips. Those at the Fermi level are averaged over about 0.1 eV, so beside a steep edge they take in its tail.", "The rest of the states lies in shells that aren't named, such as most elements' outer s, or in no orbital, as between the atoms. Most metals' empty p shells aren't projected on, so their neighbours' counts and shares take in part of that weight.", "The remaining notes are on the crystal's structure and ground state.", "r²SCAN can give a metal moments that are too large, or that the real one lacks, and can choose the wrong order."], "caution": "The crystal's structure or ground state is in some doubt; see the notes after the results.", "structure": {"cell": {"a": 6.601, "b": 9.208, "c": 9.301}, "sites": [["Ti", "2a", 0, 0, -0.001], ["Ti", "2a", 0, 0, 0.4921], ["Ti", "2b", 0.5, 0, 0], ["Ti", "4c", 0.2545, 0, 0.7429], ["Ti", "4d", 0, 0.2522, 0.7274], ["Ti", "4e", 0.5, 0.2546, 0.7274], ["Ti", "8f", 0.2515, 0.2483, 0.9768], ["Nb", "2b", 0.5, 0, 0.4876], ["Nb", "4c", 0.2506, 0, 0.246]], "relaxed_in": "r²SCAN", "starting_structure": "a calculated one from the Alexandria database"}, "values": {"filled_shells": {"Ti 3d": {"electrons_per_atom": 2.9, "centre_eV": -1.1, "lower_mark_eV": -2.5, "upper_mark_eV": -0.3}, "Nb 4d": {"electrons_per_atom": 4.5, "centre_eV": -1.59, "lower_mark_eV": -2.9, "upper_mark_eV": -0.4}}, "states_at_the_fermi_level_per_eV_per_atom": 1.2, "mean_states_per_eV_per_atom_in_ranges_from_the_fermi_level": {"−1.5 to 0 eV": 1.47, "−0.3 to 0 eV": 1.24, "0 to 0.3 eV": 1.28, "0 to 1.5 eV": 1.1}, "shares_at_the_fermi_level_percent": {"Ti 3d": 70, "Nb 4d": 13, "the rest": 17}, "states_at_the_fermi_level_per_eV_per_atom_of_its_element": {"Ti 3d": 1.04, "Nb 4d": 0.86}}, "ground_state": {"method": "r²SCAN", "program": "our DFT code", "energy_above_hull_meV_per_atom": 65, "magnetic_order": "ferrimagnetic", "kind_of_order_is_decided_in_this_method": false}, "notes_on_the_results": {"notes": ["Within 1.5 eV of the Fermi level the density of states, per eV and atom and averaged over about 0.1 eV, is highest (2.12) at −0.65 eV. It stays above half of that from −1.13 to +1.13 eV. Within 1.5 eV of the Fermi level it is lowest (0.42) at +1.45 eV.", "The remaining notes are on the crystal's structure and ground state.", "The magnetic order is undecided, since the lowest states are too close to rank with confidence.", "In its magnetic order, a distortion strains the crystal by up to 0.4% and shifts atoms by up to 0.03 Å, which is averaged out in the structure that is given."]}, "run_times": {"this_property": ["Our DFT code, r²SCAN single point with density of states (16 atoms, 6×6×6 k-mesh, 10×10×10 k-mesh for the density of states, spin-polarised): 4.7 min on 16 vCPUs (AMD EPYC)."]}}